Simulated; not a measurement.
{"material": "amorphous Y₀.₇Sc₀.₃O₁.₀₉N₀.₂₇ on Ge", "family": "amorphous insulators on silicon, germanium and other cubic channels", "design": {"channel": "Ge", "host": "Y", "guest": "Sc", "share": 0.3, "nitrogen": 0.2}, "what": "one cell of amorphous Y₀.₇Sc₀.₃O₁.₀₉N₀.₂₇", "formula": "Sc13Y31N12O48", "method": "Quenched from the melt with the learned potential PET-MAD, which also gave the vibrations, and relaxed with its cell in r²SCAN (our DFT code). The gap with vibrations is from one snapshot, so its difference from the gap at rest is noisy. A gap is at Γ. It passes over one filled level for every 20 anions, and up to as many empty ones that are spread over fewer than ten atoms. The optical permittivity is from r²SCAN in VASP.", "check_against_measurements": {"summary": "This method failed its check, against internal photoemission from one group on 12 channels and photoemission from seven groups on silicon. Between channels, a change in the insulator's conduction edge over the channel's valence edge was 0.68 eV off (root mean square), where 0.5 was allowed and predicting no change gives 0.70. A change of insulator was 0.69 eV off for electrons, against 0.64, and 0.87 for holes, against 0.92. Without silica, both were about twice as far off as predicting no change. Against internal photoemission, the conduction edges of insulators other than silica lay 0.5 eV too low on silicon, on average, and 0.5 eV too high on germanium. Barriers for holes were 0.7 eV too high on average, and Al₂O₃'s and HfO₂'s on silicon 0.9 to 2.3 eV too high. Nine of the alloy channels weren't compared, SiGe among them. The channel's gap, which the barrier for electrons subtracts, is unchecked, as are the density, the permittivity and the bonds.", "properties": {}}, "caveats": ["By our own rule, a cell is partly crystallised if its cations' strongest Bragg peak is over half a perfect crystal's. Glassy ones have 0.15 to 0.4 of it, and some lie between.", "The hybrid's gaps of these glasses can miss those of real films by about 2 eV either way. Silica's is 9.9 eV against a measured 8.9 (Afanas'ev and Stesmans, 2000)."], "quench_ps": 13.8, "partly_crystallised": false, "density_g_cm3": 4.612, "optical_permittivity_zz": 4.38, "gap_ev": {"r2scan": 3.087, "hse06": 3.873, "dielectric_dependent_pbe0": 4.441, "dielectric_dependent_pbe0_with_vibrations": 4.019}, "cations": {"Sc": {"anions_around": 5.308, "median_bond_angstrom": 2.119}, "Y": {"anions_around": 5.935, "median_bond_angstrom": 2.302}}, "largest_force_left_ev_angstrom": 0.045, "structure_from_learned_potential": {"lattice_angstrom": [[11.568, 0.0, 0.0], [0.0, 11.568, 0.0], [0.0, 0.0, 11.568]], "sites_fractional": [["O", 0.2313, 0.3301, 0.067], ["Sc", 0.6263, 0.3828, 0.2079], ["Y", 0.247, 0.6912, 0.0202], ["Sc", 0.8658, 0.3442, 0.0283], ["O", 0.009, 0.3747, 0.9118], ["O", 0.5327, 0.6598, 0.8627], ["Y", 0.4235, 0.3728, 0.6316], ["Sc", 0.9348, 0.8665, 0.3529], ["Sc", 0.6525, 0.1828, 0.4197], ["Y", 0.1862, 0.6044, 0.7262], ["O", 0.2849, 0.4961, 0.6006], ["N", 0.9419, 0.4495, 0.1497], ["Y", 0.1817, 0.8511, 0.525], ["Y", 0.8639, 0.1191, 0.1846], ["O", 0.8151, 0.3458, 0.6086], ["O", 0.9936, 0.8801, 0.8972], ["O", 0.1747, 0.8095, 0.1691], ["O", 0.2277, 0.1391, 0.3118], ["Y", 0.8704, 0.9496, 0.6057], ["O", 0.2508, 0.252, 0.8225], ["Y", 0.3584, 0.4019, 0.9389], ["Sc", 0.1598, 0.4112, 0.501], ["O", 0.4105, 0.7574, 0.0844], ["O", 0.0204, 0.9863, 0.4811], ["N", 0.7244, 0.0069, 0.2675], ["Y", 0.4129, 0.1513, 0.7967], ["O", 0.7301, 0.3324, 0.35], ["Y", 0.6853, 0.6608, 0.34], ["O", 0.587, 0.9479, 0.0397], ["Y", 0.6303, 0.5225, 0.7873], ["N", 0.2674, 0.8257, 0.8849], ["O", 0.8031, 0.8253, 0.4665], ["Y", 0.5663, 0.6435, 0.0568], ["N", 0.7565, 0.0775, 0.5163], ["Y", 0.1269, 0.2085, 0.9651], ["N", 0.7134, 0.2562, 0.1126], ["O", 0.7238, 0.1236, 0.8556], ["Y", 0.1512, 0.1513, 0.6787], ["O", 0.7037, 0.5427, 0.1742], ["Y", 0.3332, 0.1974, 0.1443], ["N", 0.4565, 0.1664, 0.9939], ["Y", 0.9454, 0.6245, 0.5422], ["Y", 0.647, 0.958, 0.8631], ["O", 0.8156, 0.5448, 0.4274], ["Y", 0.1332, 0.6498, 0.288], ["O", 0.7606, 0.4092, 0.8913], ["Sc", 0.8636, 0.6145, 0.1079], ["O", 0.0242, 0.9983, 0.2477], ["O", 0.5463, 0.7799, 0.4338], ["Sc", 0.8868, 0.205, 0.5472], ["O", 0.0493, 0.4979, 0.3983], ["N", 0.0095, 0.6544, 0.0021], ["Y", 0.3649, 0.4801, 0.2633], ["N", 0.8874, 0.7592, 0.2162], ["O", 0.8005, 0.8888, 0.7705], ["O", 0.4865, 0.2566, 0.2574], ["O", 0.3971, 0.9946, 0.1921], ["O", 0.0952, 0.0713, 0.8435], ["O", 0.5313, 0.0606, 0.3969], ["Sc", 0.0705, 0.1263, 0.3835], ["O", 0.7527, 0.7111, 0.9915], ["O", 0.3099, 0.7341, 0.6244], ["O", 0.549, 0.5215, 0.3675], ["O", 0.9451, 0.1863, 0.0227], ["O", 0.8581, 0.9753, 0.0502], ["Y", 0.427, 0.6364, 0.5035], ["Y", 0.3821, 0.1833, 0.4261], ["Y", 0.5714, 0.0915, 0.1727], ["Y", 0.0093, 0.8502, 0.0818], ["N", 0.4698, 0.9662, 0.8094], ["O", 0.081, 0.2474, 0.5248], ["Sc", 0.6599, 0.9386, 0.4216], ["Y", 0.9052, 0.0541, 0.8792], ["O", 0.216, 0.0627, 0.0686], ["Sc", 0.907, 0.4103, 0.3174], ["O", 0.043, 0.7491, 0.4317], ["Sc", 0.0926, 0.4891, 0.0257], ["O", 0.2056, 0.9763, 0.6593], ["O", 0.2109, 0.5456, 0.1539], ["O", 0.5977, 0.7569, 0.2094], ["Sc", 0.1356, 0.8986, 0.8012], ["Y", 0.4134, 0.7903, 0.7728], ["O", 0.3388, 0.1974, 0.6107], ["Y", 0.9072, 0.4223, 0.7568], ["N", 0.2356, 0.5397, 0.8976], ["Y", 0.7326, 0.8628, 0.1313], ["O", 0.9419, 0.117, 0.6831], ["O", 0.0477, 0.7562, 0.6896], ["O", 0.0478, 0.496, 0.6421], ["O", 0.2993, 0.3634, 0.4032], ["Y", 0.4171, 0.8093, 0.277], ["O", 0.5464, 0.2869, 0.5102], ["O", 0.48, 0.4685, 0.0961], ["O", 0.2738, 0.907, 0.3769], ["Y", 0.8909, 0.73, 0.8451], ["Y", 0.3873, 0.9502, 0.002], ["Sc", 0.2116, 0.9765, 0.2297], ["N", 0.3183, 0.6472, 0.3487], ["N", 0.5047, 0.3583, 0.8055], ["O", 0.9386, 0.2278, 0.3405], ["Y", 0.6287, 0.261, 0.9326], ["O", 0.8232, 0.5897, 0.7187], ["O", 0.5512, 0.5268, 0.6157], ["Y", 0.6755, 0.4339, 0.502]]}, "structure_after_r2scan": {"lattice_angstrom": [[11.441, -0.038, 0.053], [-0.038, 11.435, 0.064], [0.053, 0.064, 11.769]], "sites_fractional": [["O", 0.2264, 0.3327, 0.0619], ["Sc", 0.6258, 0.3834, 0.2051], ["Y", 0.2454, 0.6904, 0.0192], ["Sc", 0.8645, 0.3454, 0.0259], ["O", 0.0101, 0.3788, 0.9105], ["O", 0.5394, 0.6641, 0.8629], ["Y", 0.4239, 0.3707, 0.6344], ["Sc", 0.9349, 0.8669, 0.3552], ["Sc", 0.6549, 0.1843, 0.4178], ["Y", 0.1872, 0.5989, 0.7245], ["O", 0.2864, 0.4944, 0.5981], ["N", 0.943, 0.4462, 0.1495], ["Y", 0.1829, 0.85, 0.5258], ["Y", 0.8671, 0.121, 0.1837], ["O", 0.8142, 0.3488, 0.603], ["O", 0.9933, 0.8785, 0.8991], ["O", 0.1775, 0.8102, 0.173], ["O", 0.2261, 0.1434, 0.3101], ["Y", 0.8679, 0.9497, 0.6063], ["O", 0.2537, 0.253, 0.8182], ["Y", 0.3622, 0.4, 0.9369], ["Sc", 0.1594, 0.4108, 0.4989], ["O", 0.4102, 0.7575, 0.0836], ["O", 0.0182, 0.9864, 0.4835], ["N", 0.7262, 0.006, 0.2687], ["Y", 0.4162, 0.1483, 0.795], ["O", 0.7281, 0.3364, 0.3468], ["Y", 0.6866, 0.664, 0.3374], ["O", 0.5887, 0.9517, 0.0443], ["Y", 0.6326, 0.5225, 0.785], ["N", 0.2649, 0.8316, 0.8896], ["O", 0.8009, 0.8259, 0.4668], ["Y", 0.5675, 0.6449, 0.0559], ["N", 0.7563, 0.0784, 0.5142], ["Y", 0.1271, 0.2083, 0.9595], ["N", 0.7129, 0.2551, 0.1121], ["O", 0.7188, 0.1133, 0.8595], ["Y", 0.1523, 0.1524, 0.6777], ["O", 0.705, 0.5447, 0.1738], ["Y", 0.3291, 0.2012, 0.1432], ["N", 0.4485, 0.1697, 0.991], ["Y", 0.9437, 0.6193, 0.5428], ["Y", 0.6487, 0.9409, 0.8693], ["O", 0.8142, 0.5474, 0.4261], ["Y", 0.1309, 0.6494, 0.2885], ["O", 0.7604, 0.406, 0.8899], ["Sc", 0.8658, 0.6162, 0.1095], ["O", 0.0232, 0.0003, 0.2527], ["O", 0.5455, 0.7825, 0.4296], ["Sc", 0.888, 0.2067, 0.5464], ["O", 0.0465, 0.4967, 0.3992], ["N", 0.0152, 0.6556, 0.0082], ["Y", 0.3665, 0.4827, 0.2645], ["N", 0.8889, 0.7576, 0.2197], ["O", 0.8042, 0.8845, 0.7707], ["O", 0.4829, 0.2619, 0.2545], ["O", 0.394, 0.9969, 0.1913], ["O", 0.0949, 0.071, 0.8401], ["O", 0.5311, 0.0635, 0.3911], ["Sc", 0.0694, 0.1263, 0.3839], ["O", 0.7565, 0.7165, 0.9937], ["O", 0.3112, 0.734, 0.6266], ["O", 0.5474, 0.525, 0.3685], ["O", 0.9437, 0.1875, 0.0186], ["O", 0.8632, 0.976, 0.0538], ["Y", 0.4259, 0.6369, 0.5027], ["Y", 0.381, 0.186, 0.4244], ["Y", 0.5698, 0.0917, 0.1777], ["Y", 0.0143, 0.8522, 0.0813], ["N", 0.4732, 0.9622, 0.8133], ["O", 0.0821, 0.2456, 0.5231], ["Sc", 0.6586, 0.9389, 0.4218], ["Y", 0.9033, 0.0515, 0.8795], ["O", 0.2095, 0.0638, 0.0711], ["Sc", 0.9049, 0.4101, 0.3169], ["O", 0.0428, 0.7479, 0.4342], ["Sc", 0.0942, 0.485, 0.0313], ["O", 0.2035, 0.9754, 0.6582], ["O", 0.212, 0.5454, 0.1563], ["O", 0.5953, 0.7565, 0.2076], ["Sc", 0.1342, 0.8965, 0.7992], ["Y", 0.41, 0.787, 0.7776], ["O", 0.3395, 0.1952, 0.6091], ["Y", 0.9067, 0.4148, 0.7547], ["N", 0.2436, 0.5427, 0.8943], ["Y", 0.7345, 0.8649, 0.1344], ["O", 0.9378, 0.1218, 0.6847], ["O", 0.0502, 0.752, 0.6945], ["O", 0.0488, 0.49, 0.6409], ["O", 0.2974, 0.3654, 0.4002], ["Y", 0.4152, 0.8098, 0.2749], ["O", 0.5445, 0.2868, 0.5075], ["O", 0.4821, 0.468, 0.0943], ["O", 0.2731, 0.9107, 0.3788], ["Y", 0.8956, 0.7261, 0.8469], ["Y", 0.3857, 0.9534, 0.0035], ["Sc", 0.2108, 0.978, 0.232], ["N", 0.3152, 0.6484, 0.351], ["N", 0.5093, 0.3556, 0.8041], ["O", 0.936, 0.2285, 0.3425], ["Y", 0.6275, 0.2544, 0.9347], ["O", 0.8262, 0.5858, 0.72], ["O", 0.552, 0.529, 0.6164], ["Y", 0.6718, 0.436, 0.499]]}, "run_times": ["r²SCAN and HSE06 on the channel's crystal in our DFT code (8 atoms): 44 s on 16 vCPUs (Intel Xeon).", "melt, quench and vibrations of the glass with PET-MAD, 6 runs (104 atoms): 2,181 to 2,234 s each on 4 vCPUs (AMD EPYC).", "r²SCAN relaxation of the glass in our DFT code, 6 runs (104 atoms): 133 to 477 s each on 16 vCPUs (AMD EPYC, Intel Xeon).", "levels of the glass in our DFT code, once with HSE06 and twice with dielectric-dependent PBE0, 6 runs (104 atoms): 210 to 479 s each on 16 vCPUs (AMD EPYC, Intel Xeon).", "melt and quench of the insulator on the channel with PET-MAD, 10 runs (228 atoms): 838 to 1,680 s each on 16 vCPUs (AMD EPYC).", "r²SCAN relaxation of the stack in our DFT code, 10 runs (228 atoms): 310 to 1,048 s each on 16 vCPUs (AMD EPYC, Intel Xeon)."]}